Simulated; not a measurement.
{"step": "AlH(CH3)2* → Al(CH3)2* + H*", "covered_by": "CH3*, 12 in the cell, or 8.6 a nm²", "face": "Al₃Ti(110)", "about": "Part of a network of reactions for the thermal atomic layer deposition of Al3Ti on itself. The slab was cut from the crystal at rev-vdW-DF2's lattice (a = 3.833, c = 8.610 Å), and is 8.1 Å thick, with its lowest 57% of atoms held and Al outermost. In rev-vdW-DF2 it had the lowest surface energy of 23 endings of 9 low-index faces that aren't polar, each in its smallest cell, at chemical potentials midway between those of the film's equilibria with its two neighbouring solids. In rev-vdW-DF2's tests of this slab with Cl, CO and an adatom, a finer k-mesh than the energies' moved an energy of adsorption by up to 0.03 eV (1.9%), a wider cell (where the site was the same) by 0.007 eV (0.5%), and more held layers by 0.07 eV (4.5%), where the percentages are of those energies' mean size.", "method": "Plane-wave PAW DFT in our DFT code. rev-vdW-DF2 made the structures and vibrations, from starts that learned potentials proposed, and r²SCAN+rVV10, optB88-vdW and RPBE are single points on those structures. optB88-vdW is close kin to rev-vdW-DF2, so their agreement shows little. RPBE has no dispersion, so it binds large fragments too weakly, to the slab and to each other. A star marks what is adsorbed. Energies are electronic, with no zero-point energy unless they say so. PET-MAD ran with D3 dispersion. The slab is Al66Ti18, with its lowest 48 atoms held, in a cell of 1.40 nm² by 27.5 Å, with a dipole correction. Its k-mesh is 2×2 shifted for structures and 3×3 shifted for energies, which are extrapolated from a Gaussian smearing of 0.2 eV. Each energy had a search for lower electronic states. rev-vdW-DF2's also tested for a magnet, and the other methods have spin only where it found one. In a bond or a structure the slab's atoms are marked (s) and the layer's (l), and z is from the slab's highest atom under the layer alone. Atoms count as bonded within 1.22 times the sum of their covalent radii plus 0.1 Å, and hollows of different stacking aren't told apart. Wavenumbers are with the slab held still, so by the reduced mass the stretch of a bond to one of its atoms is too low, by up to about half where that atom is much the lighter. The layer is held still too, so the stretch of a heavy atom's bond to one of its light atoms can be several times too low. The layer's copies are spectators, and whatever the equation names is added to them. Every structure has that same count, which stay whole on the slab but are arranged anew, and its energy is taken against the layer alone, as its own search arranged it, which needn't be the lowest way. What is added can squeeze the spectators into the rest of a small cell, which can cost more than on a wide face at this coverage. Only a metal atom that is added, bare or in a complex, may bond to spectators, and not if one of its ligands is their like. Any other bond to one counts as another species, and so as another step. Whether such a layer would form, or last at a process's temperature, isn't tested here. Each reactant and product is at its lowest found, in a cell of its own with the whole layer. But AlH(CH3)2* was sought by landing the free molecule, so a lower form may lie behind a barrier. A path may pass through such a form, and the values still count from the given one.", "the_layer_alone_in_rev-vdW-DF2": {"copies_by_their_bonds": {"C to 1 Al": 12}}, "search": "The learned potential PET-MAD began 18 scans and 40 guesses with the bonds half made, tried tops in 96 further arrangements of the spectators, and refined the lowest.", "known_errors": ["Against 15 barriers of small molecules on Ru, Rh, Ir and NiAl, derived from measurements (three are those of functionals that match molecular beams, one of them RPBE), the mean absolute error was 0.41 eV (46% of the mean size) in rev-vdW-DF2, 0.50 (55%) in r²SCAN+rVV10, 0.35 (39%) in optB88-vdW and 0.16 (18%) in RPBE. On average rev-vdW-DF2 put the 7 from the gas 0.56 eV (77%) too low, the 5 splittings on the surface 0.29 eV (31%) too low and the 3 recombinations 0.28 eV (22%) too high. In rev-vdW-DF2, 29 differences between them of over 0.2 eV (0.87 on average) were 58% off, and 86% had the right sign. So rev-vdW-DF2 missed our pass mark (0.2 eV and 25%, with differences under 50% off and 85% right in sign). RPBE met it. Trends between faces are barely tested. No measured case had a halogen, a precursor or a large ligand, or was on Mo or a silicide.", "In all 26 whole reactions that were checked against tabulated enthalpies (of metal halides, carbonyls and RuO₄), all four methods put the way from the gaseous precursor to the film too far uphill, by a mean 1.6 to 1.9 eV a molecule (47% to 57% of the mean size). Their spread doesn't show this error, and how it's shared among the steps is unknown.", "That check is of clean faces. Among spectators only two values were checked, water's binding among O on Ru and CO's barrier to burning among O on Rh (with 0.44 of a layer, against the measured 0.5), and the mean absolute error was 0.18 eV (20% of the mean size) in rev-vdW-DF2, 0.33 (37%) in r²SCAN+rVV10, 0.18 (21%) in optB88-vdW and 0.27 (30%) in RPBE. These are too few for a pass.", "A lower arrangement may exist. A fragment that is no step's reactant has seldom had such a start.", "Of 161 random states and tops on covered faces, a search twice as long from another seed found one lower by over 0.1 eV for 29 (18%), by 1.12 eV at most, and only a higher one for 25. It found one for 1 of the 2 that had none.", "In 14 random cases with no spin in the narrower cells, VASP's r²SCAN+rVV10 gave the saddles' heights over their two ends within 0.008 eV of this program's on average (1.0% of their mean size), and 0.04 eV at worst."], "outcome": "Its barrier is unknown, which doesn't show that the step is slow. At the top that was found, a spectator had reacted or been pushed off, or an atom of the slab had left its site. That may mean that the layer leaves it no room or reacts with it, or only that the search failed.", "reaction_energy_eV": {"clean": {"rev-vdW-DF2": 0.01, "r²SCAN+rVV10": 0.07, "optB88-vdW": 0.02, "RPBE": 0.05}}, "notes": ["AlH(CH3)2* is bound differently on the clean face (Al to 2 Al and 1 Ti; C to 1 Al; H to 1 Al), so the two faces' values are of unlike states."], "doubts": ["Some of these results are doubtful; see the notes after them."], "notes_on_the_results": {"doubts": ["In rev-vdW-DF2 3 of 5 starts of AlH(CH3)2* didn't stay as they were. The lowest of those moved an atom of the surface by 2.2 Å, 1.17 eV below the given state, which may be short-lived.", "In rev-vdW-DF2 2 of 6 starts of AlH(CH3)2* on the clean face didn't stay as they were. The lowest of those became AlH(CH3)* + CH3*, 0.03 eV below the given state, which may be short-lived.", "In rev-vdW-DF2 3 of 5 starts of Al(CH3)2* didn't stay as they were. The lowest of those moved an atom of the surface by 2.0 Å, 0.59 eV below the given state, which may be short-lived.", "In rev-vdW-DF2 4 of 6 starts of Al(CH3)2* on the clean face didn't stay as they were. The lowest of those became Al(CH3)* + CH3*, 0.07 eV below the given state, which may be short-lived.", "H*, with the layer, moves an atom of the slab by about 1.76 Å, so it doesn't simply lie on the face as that was cut.", "The layer itself may not last. In rev-vdW-DF2 a structure of it in which one of the slab's atoms left its site lay 0.73 eV lower, and was set aside."]}, "run_times": ["a search for a fragment's layers with the learned potential PET-MAD (172 atoms): 10,396 s on 16 vCPUs (AMD EPYC).", "anneals by molecular dynamics, and relaxations with a learned potential, and not DFT (132 atoms): 80 s on one shared H100.", "relaxations with a learned potential, and not DFT (132 atoms): 3 s on one shared H100.", "rev-vdW-DF2 relaxation of a slab in our DFT code, 4 runs (132 atoms): 74 to 283 s each on 16 vCPUs (AMD EPYC).", "rev-vdW-DF2 single point on a slab in our DFT code, with a search for lower electronic states, 3 runs (132 to 142 atoms): 18 to 385 s each on 16 vCPUs (AMD EPYC, Intel Xeon).", "a search for a fragment's poses with the learned potential PET-MAD (94 atoms): 1,845 s on 16 vCPUs (Intel Xeon).", "a search for a step's saddles with the learned potential PET-MAD, 2 runs (94 to 142 atoms): 968 to 2,373 s each on 16 vCPUs (Intel Xeon).", "a search for a fragment's poses among spectators with the learned potential PET-MAD (142 atoms): 1,244 s on 16 vCPUs (AMD EPYC).", "rev-vdW-DF2 search for a saddle and its ends in our DFT code, with the learned potential PET-MAD choosing the steps (142 atoms): 2,285 s on 16 vCPUs (AMD EPYC).", "r²SCAN+rVV10 single point on a slab in our DFT code, with a search for lower electronic states, 2 runs (132 to 142 atoms): 124 to 167 s each on 16 vCPUs (AMD EPYC).", "optB88-vdW single point on a slab in our DFT code, with a search for lower electronic states, 2 runs (132 to 142 atoms): 41 to 51 s each on 16 vCPUs (AMD EPYC).", "RPBE single point on a slab in our DFT code, with a search for lower electronic states, 2 runs (132 to 142 atoms): 49 to 135 s each on 16 vCPUs (AMD EPYC, Intel Xeon).", "rev-vdW-DF2 force constants of an adsorbate by finite differences in our DFT code, 2 runs (142 atoms): 378 to 542 s each on 16 vCPUs (AMD EPYC)."]}